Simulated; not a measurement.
{"fragment": "Pt(cod)", "formula": "PtC8H12", "abbreviations": {"cod": "1,5-cyclooctadiene, C8H12"}, "face": "PtSi(011)", "about": "Part of a network of reactions for the thermal atomic layer deposition of PtSi on itself. The slab was cut from the crystal at rev-vdW-DF2's lattice (a = 5.657, b = 3.626, c = 5.967 Å), and is 8.2 Å thick, with its lowest 50% of atoms held and Si outermost. In rev-vdW-DF2 it had the lowest surface energy of 37 endings of 9 low-index faces that aren't polar, each in its smallest cell, at chemical potentials midway between those of the film's equilibria with its two neighbouring solids. In rev-vdW-DF2's tests of this slab with Cl, CO and an adatom, a finer k-mesh than the energies' moved an energy of adsorption by up to 0.02 eV (1.4%), and more held layers by 0.11 eV (9.7%), where the percentages are of those energies' mean size.", "method": "Plane-wave PAW DFT. rev-vdW-DF2 made the structures and vibrations, from starts that learned potentials proposed, and r²SCAN+rVV10, optB88-vdW and RPBE are single points on those structures. optB88-vdW is close kin to rev-vdW-DF2, so their agreement shows little, and RPBE has no dispersion, so it binds large fragments too weakly. A star marks what is adsorbed. Each fragment is alone in its cell on a clean face, where a film that grows is crowded and rough. Energies are electronic, with no zero-point energy unless they say so. The slab is Pt48Si48, with its lowest 48 atoms held, in a cell of 1.58 nm² by 27.5 Å, with a dipole correction. Its k-mesh is 2×2 shifted for structures and 2×2 shifted for energies, which are extrapolated from a Gaussian smearing of 0.2 eV. Each energy had a search for lower electronic states. rev-vdW-DF2's also tested for a magnet, and the other methods have spin only where it found one. Free molecules and solids were relaxed in rev-vdW-DF2 too, in cells and meshes of their own, and each method has one cutoff for them and the slab. Atoms count as bonded within 1.22 times the sum of their covalent radii plus 0.1 Å, and hollows of different stacking aren't told apart. Wavenumbers are with the slab held still, so by the reduced mass the stretch of a bond to one of its atoms is too low, by up to about half where that atom is much the lighter.", "search": "The learned potential PET-MAD relaxed 112 starts, which were made by docking it at random sites. It then tried 96 changes to the lowest. Another learned potential relaxed 144 more starts. DFT relaxed 5 of the proposed structures.", "known_errors": ["Against 9 binding energies of H, O and small molecules on Ru, Rh and Ir, derived from measurements, the mean absolute error was 0.33 eV (29% of the mean size) in rev-vdW-DF2, 0.49 (43%) in r²SCAN+rVV10, 0.33 (29%) in optB88-vdW and 0.29 (25%) in RPBE. In rev-vdW-DF2, all of them were too strong. RPBE's error is mostly that of NH₃ and two alkanes, which it binds too weakly or not at all. In rev-vdW-DF2, 7 differences between them of over 0.2 eV (0.61 on average) were 25% off, and 100% had the right sign. So rev-vdW-DF2 missed our pass mark (0.2 eV and 25%, with differences under 50% off and 85% right in sign). Trends between faces are barely tested. No measured case had a halogen, a precursor or a large ligand, or was on Mo or a compound.", "In all 26 whole reactions that were checked against tabulated enthalpies (of metal halides, carbonyls and RuO₄), all four methods put the way from the gaseous precursor to the film too far uphill, by a mean 1.6 to 1.9 eV a molecule (47% to 57% of the mean size). Their spread doesn't show this error, and how it's shared among the steps is unknown.", "A random 75 early fragments were searched again, about three times as hard and from another seed. In rev-vdW-DF2 that found a state over 0.1 eV lower (3% of a mean formation energy) in 6 of them, by at most 0.8 eV. The larger ones among them had had about 50 to 65 starts on PET-MAD, where later ones have 112."], "first_starts_that_became_something_else_on_PET-MAD": {"Pt([CH]1[CH2][CH2][CH]2[CH][CH2][CH2][CH]12)*": 5}, "formation_energy_eV": {"reaction": "Pt(solid) + 8 CH4(g) → Pt(cod)* + 10 H2(g)", "rev-vdW-DF2": 6.21, "r²SCAN+rVV10": 6.84, "optB88-vdW": 6.21, "RPBE": 8.22, "range": "2.01 eV, 29% of their mean size (0.63 eV without RPBE)", "signs": "agree"}, "in_rev-vdW-DF2": {"bonded": "Pt to 2 Pt and 2 Si", "bonds_to_the_slab_Å": {"Pt1–Si(s)": [2.35, 2.35], "Pt1–Pt(s)": [2.8, 2.88]}, "own_bonds_Å": {"Pt1–C2": 2.21, "Pt1–C4": 2.24, "C2–C4": 1.41, "C4–C6": 1.52, "C6–C9": 1.55, "Pt1–C12": 2.24, "C9–C12": 1.51, "Pt1–C14": 2.25, "C12–C14": 1.41, "C14–C16": 1.52, "C2–C19": 1.51, "C16–C19": 1.55}, "bader_charge_e": -0.2, "bader_charges_e": {"Pt1": -0.37, "C2": -0.07, "C4": -0.07, "C6": 0.06, "C9": 0.06, "C12": -0.07, "C14": -0.07, "C16": 0.05, "C19": 0.06}, "work_function_eV": {"clean": 5.07, "with_it": 4.07}, "d_band_centre_of_the_bonded_atoms_when_clean_eV": -3.4, "largest_move_of_a_slab_atom_Å": 0.12, "wavenumbers_cm-1": "29 35 47 89 106 108 166 177 216 226 285 292 343 411 441 483 541 674 677 757 790 817 824 842 845 872 957 961 973 976 993 1052 1073 1151 1166 1174 1205 1219 1229 1286 1291 1321 1324 1360 1363 1415 1421 1438 1453 1460 1468 2896 2898 2951 2959 2964 2969 2991 2997 3030 3040 3042 3062", "poses_and_their_eV_above_it_on_the_structures_mesh": [["Pt to 2 Pt and 2 Si", 0.0], ["Pt to 2 Pt and 2 Si; C to 1 Si (×2)", 0.17], ["Pt to 2 Pt and 1 Si; C to 1 Si", 0.22]], "structure_Å": "Pt1 0.00 0.00 1.34; C2 -1.47 -0.25 2.97; H3 -2.47 -0.29 2.51; C4 -0.89 1.04 3.11; H5 -1.47 1.88 2.72; C6 0.18 1.37 4.13; H7 0.02 0.75 5.03; H8 0.04 2.41 4.45; C9 1.63 1.21 3.62; H10 1.93 2.14 3.12; H11 2.32 1.07 4.47; C12 1.82 0.08 2.63; H13 2.69 0.19 1.96; C14 1.27 -1.21 2.74; H15 1.74 -1.99 2.14; C16 0.45 -1.68 3.93; H17 0.81 -1.17 4.84; H18 0.63 -2.75 4.08; C19 -1.08 -1.47 3.78; H20 -1.51 -2.35 3.27; H21 -1.56 -1.42 4.77; Pt(s) 1.21 -0.37 -1.17; Pt(s) -1.59 0.53 -1.00; Si(s) 0.44 1.81 -0.10; Si(s) -0.80 -1.67 -0.11"}, "run_times": ["a search for a fragment's poses with the learned potential PET-MAD (117 atoms): 793 s on 16 vCPUs (Intel Xeon).", "relaxations with a learned potential, and not DFT (117 atoms): 43 s on one shared H100.", "rev-vdW-DF2 relaxation of a slab, 6 runs (96 to 117 atoms): 43 to 1,367 s each on 16 vCPUs (AMD EPYC, Intel Xeon).", "rev-vdW-DF2 single point on a slab, with a search for lower electronic states, 3 runs (96 to 117 atoms): 36 to 677 s each on 16 vCPUs (AMD EPYC, Intel Xeon).", "r²SCAN+rVV10 single point on a slab, with a search for lower electronic states, 2 runs (96 to 117 atoms): 139 to 267 s each on 16 vCPUs (AMD EPYC, Intel Xeon).", "optB88-vdW single point on a slab, with a search for lower electronic states, 2 runs (96 to 117 atoms): 39 to 79 s each on 16 vCPUs (AMD EPYC, Intel Xeon).", "RPBE single point on a slab, with a search for lower electronic states, 2 runs (96 to 117 atoms): 25 to 33 s each on 16 vCPUs (AMD EPYC).", "rev-vdW-DF2 force constants of an adsorbate by finite differences in the DFT code, 4 runs (117 atoms): 799 to 2,469 s each on 16 vCPUs (AMD EPYC, Intel Xeon)."]}